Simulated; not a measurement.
{"formula": "SrLa2MgN", "space_group": "P4/mmm", "property": "electric field gradients and quadrupole couplings", "method": {"name": "r²SCAN+rVV10", "program": "dft", "known_error": "In our tests on 74 crystals, 83 quadrupole couplings of various elements lay typically 10% from the measured ones, and within 25% four times in five, though small ones can be far off."}, "notes": ["The gradients are for atoms at rest. Vzz is the tensor's principal value of largest size. A coupling is the size of eQVzz/h, for the isotope's tabulated quadrupole moment Q (Stone, IAEA, INDC(NDS)-0833, 2021)."], "caution": "Some of these results are doubtful; see the notes after them.", "structure": {"cell": {"a": 5.12, "c": 5.424}, "sites": [["Sr", "1a", 0, 0, 0], ["La", "2e", 0, 0.5, 0.5], ["Mg", "1c", 0.5, 0.5, 0], ["N", "1b", 0, 0, 0.5]], "relaxed_in": "r²SCAN+rVV10", "starting_structure": "a calculated one from the Alexandria database"}, "values": {"sites": {"Sr": {"Vzz_1e21_V_per_m2": -9.02, "asymmetry": 0.0, "isotope": "87Sr", "quadrupole_coupling_size_MHz": 66.5, "highest_NQR_line_MHz": 11.1}, "La": {"Vzz_1e21_V_per_m2": -32.9, "asymmetry": 0.18, "isotope": "139La", "quadrupole_coupling_size_MHz": 164, "highest_NQR_line_MHz": 35.0}, "Mg": {"Vzz_1e21_V_per_m2": -0.41, "asymmetry": 0.0, "isotope": "25Mg", "quadrupole_coupling_size_MHz": 1.99, "highest_NQR_line_MHz": 0.596}, "N": {"Vzz_1e21_V_per_m2": 2.45, "asymmetry": 0.0, "Vzz_axis": "along c (towards a neighbouring Sr)", "isotope": "14N", "quadrupole_coupling_size_MHz": 1.21, "highest_NQR_line_MHz": 0.907}}}, "ground_state": {"method": "r²SCAN+rVV10", "program": "dft", "energy_above_hull_meV_per_atom": 91, "magnetic_order": "none"}, "notes_on_the_results": {"notes": ["By Löwdin's projections, N's p orbital along the axis of Vzz holds 1.36 electrons, and the two across it 1.40 each on average. These counts move charge from anions to cations, so they compare only between sites with like neighbours, and to about 0.03 electron. In our tests an imbalance of under 0.2 electron followed the gradient poorly.", "At Sr, La and Mg, a coarser mesh of k-points may change the gradient by up to a quarter, or by 0.04 × 10²¹ V/m² where it is small."]}, "run_times": {"this_property": ["r²SCAN+rVV10 single point with electric field gradients (5 atoms, 2,816 k-points): 11 s on 16 vCPUs (Intel Xeon).", "r²SCAN+rVV10 single point with electric field gradients (5 atoms, 1,296 k-points): 27 s on 4 vCPUs (Intel Xeon).", "r²SCAN+rVV10 single point (5 atoms, 588 k-points): 22 s on 4 vCPUs (Intel Xeon).", "Together these used 6.2 vCPU-minutes."]}}